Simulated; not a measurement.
{"material": "KTaO₃/La₀.₅Bi₀.₅ScO₃ on PbSn₀.₅Ti₀.₅O₃(001)", "family": "junctions of perovskite oxides", "design": {"substrate": "PbSn0.5Ti0.5O3", "face": "001", "first": "KTaO3", "second": "La0.5Bi0.5ScO3"}, "junction": "KTaO₃/La₀.₅Bi₀.₅ScO₃ on PbSn₀.₅Ti₀.₅O₃(001)", "structure": "perovskite", "substrate": "PbSn₀.₅Ti₀.₅O₃", "face": "(001)", "method": {"program": "dft", "version": "0.2.0 for most permittivities and relaxations of superlattices", "settings": "PAW at 520 eV. Each layer is relaxed in r²SCAN as a strained bulk crystal. Its band edges are those of a dielectric-dependent hybrid, which is PBE0 with its share of exact exchange set once to the inverse of the layer's electronic permittivity in r²SCAN. r²SCAN adds the shifts from a finer k-mesh and from spin–orbit coupling. The potentials at the atoms of an r²SCAN superlattice line up the two layers, whose middles are held while the interfaces relax, and the barriers are the mean of its two interfaces'."}, "check_against_measurements": {"summary": "The barrier for holes was compared with five measured junctions (Schafranek et al., 2011; Treske et al., 2015; Baniecki et al., 2017; Kim et al., 2019; Hoffmann et al., 2026), which are too few for a verdict. Two of the five are photoemission values that their authors think 0.3 and 0.4 eV too small, and two more junctions were left out since laboratories disagree. Its mean error was 0.58 eV in a value, more than the measured values' mean size of 0.34 eV, and 0.43 eV in a change between two junctions, which beats predicting no change (0.73 eV) only through one of the five. Two barriers calculated as 1.1 eV were measured as 0.16 and 0.30 eV, and one calculated as −0.54 eV as 0.15 eV. HSE06, which hadn't been chosen beforehand, did better on the same five, with 0.37 eV in a value and 0.16 eV in a change. The barrier for electrons did worse than predicting no change, with a mean error of 1.2 eV on six junctions, whose values were derived from valence offsets and gaps, or from tunnelling fits that their authors call underestimates (Kim et al., 2017 and 2019; Cho et al., 2021). Alloys and the gaps are unchecked.", "properties": {"barrier for holes": {"bar": "missed, with too few cases, an error in a change of 0.43 eV, against a bar of 0.35 and 0.73 for predicting no change, and an error in a value of 0.58 eV, against a bar of 0.17", "least_change_taken_as_resolved": "0.75 eV"}}, "failed": {"barrier for electrons": "an error in a change of 0.83 eV, against a bar of 0.13 and 0.27 for predicting no change"}}, "warnings": "An alloy is one small ordered cell, the interfaces are undoped, and the atoms don't vibrate. Whether a layer could be grown, or would relax its strain, separate or take another structure, is untested. Each bulk layer keeps a centre of inversion, so a ferroelectric is calculated unpolarised. The superlattice's free planes can polarise. In five junctions with a titanate, barring their moves in the plane changed the r²SCAN line-up by up to 0.05 eV. Relaxed in the DFT code's r²SCAN, eleven alloys' lattice constants lay from 0.1% below to 0.8% above the interpolated ones, so an alloy's strains can be out by that much. Two B cations in equal amounts are in rock-salt order, whose gap may be far from a random alloy's. The layers share an AO plane at one interface and a BO₂ plane at the other, and the barriers are the mean of the two. Those planes leave no charge even where the cations' valences differ, so any electron gas is left out.", "definitions": "The barrier for electrons is the second layer's conduction edge less the first's, and that for holes is the first's valence edge less the second's. Of the four methods, the last is the result, and the only one that the check against measurements speaks of. The substrate only sets the lattice in the plane. Strain is positive under tension, against a lattice that in an alloy is interpolated linearly between calculated ones.", "barriers_from_the_first_layer_into_the_second_eV": {"r²SCAN": {"electrons": 1.57, "holes": -0.654}, "HSE06": {"electrons": 1.582, "holes": -0.892}, "dielectric-dependent hybrid": {"electrons": 1.521, "holes": -0.913}, "that hybrid with spin–orbit coupling": {"electrons": 0.996, "holes": -0.914}}, "calculated_alignment": "staggered (type II)", "layers": [{"material": "KTaO₃", "is_an_ordered_model_of_an_alloy": false, "strains_along_the_cell_vectors_in_the_plane_percent": [0.34, 0.34], "principal_strains_in_the_plane_percent": [0.34, 0.34], "strain_along_the_growth_percent": -0.11, "mean_bonds_A": {"Ta–O": 1.999}, "mean_B_O_B_angles_degrees": {"in the plane": 180.0, "across the plane": 180.0}, "electronic_permittivity_r2scan": 4.92, "share_of_exact_exchange": 0.203, "orbitals_of_the_edges_r2scan": {"valence": {"O 2p": 1.0}, "conduction": {"Ta 5d": 1.0}}, "gap_eV": {"r²SCAN": 2.602, "HSE06": 3.553, "dielectric-dependent hybrid": 3.887, "that hybrid with spin–orbit coupling": 3.742}, "structure_before_relaxing_A": {"symbols": ["O", "O", "O", "O", "O", "O", "O", "O", "O", "O", "O", "O", "Ta", "Ta", "Ta", "Ta", "K", "K", "K", "K"], "cell": [[5.662, 0.0, 0.0], [0.0, 5.662, 0.0], [0.0, 0.0, 7.963922]], "positions": [[1.27395, 1.55705, -0.199108], [4.10495, 1.27395, 0.199108], [1.55705, 4.38805, -0.199108], [4.38805, 4.10495, 0.199108], [0.283086, 0.0, 1.990981], [2.547914, 2.831, 1.990981], [1.27395, 1.55705, 4.181069], [4.10495, 1.27395, 3.782853], [1.55705, 4.38805, 4.181069], [4.38805, 4.10495, 3.782853], [-0.283086, 0.0, 5.972942], [3.114086, 2.831, 5.972942], [0.0, 0.0, 0.0], [2.831, 2.831, 0.0], [0.0, 0.0, 3.981961], [2.831, 2.831, 3.981961], [2.831, 0.0, 1.990981], [0.0, 2.831, 1.990981], [2.831, 0.0, 5.972942], [0.0, 2.831, 5.972942]]}, "structure_after_relaxing_A": {"symbols": ["O", "O", "O", "O", "O", "O", "O", "O", "O", "O", "O", "O", "Ta", "Ta", "Ta", "Ta", "K", "K", "K", "K"], "cell": [[5.662, 0.0, 0.0], [0.0, 5.662, 0.0], [0.0, 0.0, 7.970911]], "positions": [[1.415452, 1.415552, 7.970774], [4.246452, 1.415448, 0.000136], [1.415548, 4.246552, 7.970774], [4.246548, 4.246448, 0.000136], [0.000187, -3.8e-05, 1.992728], [2.830813, 2.830962, 1.992728], [1.415452, 1.415552, 3.985592], [4.246452, 1.415448, 3.985319], [1.415548, 4.246552, 3.985592], [4.246548, 4.246448, 3.985319], [5.661813, 3.8e-05, 5.978183], [2.831187, 2.831038, 5.978183], [-0.0, -0.0, 0.0], [2.831, 2.831, 0.0], [-0.0, -0.0, 3.985455], [2.831, 2.831, 3.985455], [2.831029, -4.6e-05, 1.992728], [-2.9e-05, 2.830954, 1.992728], [2.830971, 4.6e-05, 5.978183], [2.9e-05, 2.831046, 5.978183]]}}, {"material": "La₀.₅Bi₀.₅ScO₃", "is_an_ordered_model_of_an_alloy": true, "strains_along_the_cell_vectors_in_the_plane_percent": [-0.93, -0.93], "principal_strains_in_the_plane_percent": [-0.93, -0.93], "strain_along_the_growth_percent": 0.98, "mean_bonds_A": {"Sc–O": 2.105}, "mean_B_O_B_angles_degrees": {"in the plane": 145.8, "across the plane": 147.3}, "electronic_permittivity_r2scan": 5.33, "share_of_exact_exchange": 0.188, "orbitals_of_the_edges_r2scan": {"valence": {"O 2p": 0.796, "La 5d": 0.007, "La 4f": 0.01, "Bi 6s": 0.167, "Bi 6p": 0.013}, "conduction": {"O 2s": 0.059, "O 2p": 0.148, "Sc 3d": 0.207, "La 5d": 0.021, "La 4f": 0.029, "Bi 6p": 0.521}}, "gap_eV": {"r²SCAN": 3.517, "HSE06": 4.243, "dielectric-dependent hybrid": 4.496, "that hybrid with spin–orbit coupling": 3.824}, "structure_before_relaxing_A": {"symbols": ["O", "O", "O", "O", "O", "O", "O", "O", "O", "O", "O", "O", "Sc", "Sc", "Sc", "Sc", "La", "Bi", "La", "Bi"], "cell": [[5.662, 0.0, 0.0], [0.0, 5.662, 0.0], [0.0, 0.0, 8.127307]], "positions": [[1.27395, 1.55705, -0.203188], [4.10495, 1.27395, 0.203188], [1.55705, 4.38805, -0.203188], [4.38805, 4.10495, 0.203188], [0.283092, 0.0, 2.031827], [2.547908, 2.831, 2.031827], [1.27395, 1.55705, 4.266842], [4.10495, 1.27395, 3.860465], [1.55705, 4.38805, 4.266842], [4.38805, 4.10495, 3.860465], [-0.283092, 0.0, 6.09548], [3.114092, 2.831, 6.09548], [0.0, 0.0, 0.0], [2.831, 2.831, 0.0], [0.0, 0.0, 4.063654], [2.831, 2.831, 4.063654], [2.831, 0.0, 2.031827], [0.0, 2.831, 2.031827], [2.831, 0.0, 6.09548], [0.0, 2.831, 6.09548]]}, "structure_after_relaxing_A": {"symbols": ["O", "O", "O", "O", "O", "O", "O", "O", "O", "O", "O", "O", "Sc", "Sc", "Sc", "Sc", "La", "Bi", "La", "Bi"], "cell": [[5.662, 0.0, 0.0], [0.0, 5.662, 0.0], [0.0, 0.0, 8.16099]], "positions": [[1.121975, 1.713027, 7.656144], [3.91233, 1.094057, 0.345831], [1.74967, 4.567943, 7.815159], [4.540025, 3.948973, 0.504846], [0.526668, 0.185939, 2.040247], [2.207736, 2.963433, 2.040247], [1.121975, 1.713027, 4.585341], [3.91233, 1.094057, 3.734664], [1.74967, 4.567943, 4.426326], [4.540025, 3.948973, 3.575649], [5.135332, -0.185939, 6.120742], [3.454264, 2.698567, 6.120742], [0.0, -0.0, -0.0], [2.831, 2.831, -0.0], [0.0, -0.0, 4.080495], [2.831, 2.831, 4.080495], [2.870968, -0.222727, 2.040247], [-0.059795, 2.646115, 2.040247], [2.791032, 0.222727, 6.120742], [0.059795, 3.015885, 6.120742]]}}], "superlattice": {"thicknesses_A": {"KTaO₃": 21.9, "La₀.₅Bi₀.₅ScO₃": 26.5}, "atoms_held": [1, 3, 6, 8, 11, 14, 17, 20, 23, 26, 29, 31, 34, 36, 39, 42, 45, 48, 51, 53, 56, 59, 63, 66, 70, 73, 76, 79, 82, 85, 89, 92, 95, 98, 102, 105, 108, 111, 115, 118], "structure_before_relaxing_A": {"symbols": ["O", "O", "O", "O", "O", "O", "O", "O", "O", "O", "O", "O", "O", "O", "O", "O", "O", "O", "O", "O", "O", "O", "O", "O", "O", "O", "O", "O", "O", "O", "O", "O", "O", "Ta", "Ta", "Ta", "Ta", "Ta", "Ta", "Ta", "Ta", "Ta", "Ta", "Ta", "K", "K", "K", "K", "K", "K", "K", "K", "K", "K", "K", "O", "O", "O", "O", "O", "O", "O", "O", "O", "O", "O", "O", "O", "O", "O", "O", "O", "O", "O", "O", "O", "O", "O", "O", "O", "O", "O", "O", "O", "O", "O", "O", "O", "O", "O", "O", "O", "O", "O", "Sc", "Sc", "Sc", "Sc", "Sc", "Sc", "Sc", "Sc", "Sc", "Sc", "Sc", "Sc", "Sc", "La", "La", "La", "Bi", "Bi", "Bi", "La", "La", "La", "La", "Bi", "Bi", "Bi"], "cell": [[5.662, 0.0, 0.0], [0.0, 5.662, 0.0], [0.0, 0.0, 48.443223]], "positions": [[1.415452, 1.415552, 48.443086], [1.415452, 1.415552, 7.970774], [1.415452, 1.415552, 15.941685], [4.246452, 1.415448, 7.971047], [4.246452, 1.415448, 15.941958], [1.415548, 4.246552, 48.443086], [1.415548, 4.246552, 7.970774], [1.415548, 4.246552, 15.941685], [4.246548, 4.246448, 7.971047], [4.246548, 4.246448, 15.941958], [0.000187, 5.661962, 1.992728], [0.000187, 5.661962, 9.963639], [0.000187, 5.661962, 17.93455], [2.830813, 2.830962, 1.992728], [2.830813, 2.830962, 9.963639], [2.830813, 2.830962, 17.93455], [1.415452, 1.415552, 3.985592], [1.415452, 1.415552, 11.956503], [1.415452, 1.415552, 19.927414], [4.246452, 1.415448, 3.985319], [4.246452, 1.415448, 11.95623], [4.246452, 1.415448, 19.927141], [1.415548, 4.246552, 3.985592], [1.415548, 4.246552, 11.956503], [1.415548, 4.246552, 19.927414], [4.246548, 4.246448, 3.985319], [4.246548, 4.246448, 11.95623], [4.246548, 4.246448, 19.927141], [5.661813, 3.8e-05, 5.978183], [5.661813, 3.8e-05, 13.949094], [2.831187, 2.831038, 5.978183], [2.831187, 2.831038, 13.949094], [2.831187, 2.831038, 21.920005], [-0.0, -0.0, 0.0], [-0.0, -0.0, 7.970911], [-0.0, -0.0, 15.941822], [2.831, 2.831, 7.970911], [2.831, 2.831, 15.941822], [-0.0, -0.0, 3.985455], [-0.0, -0.0, 11.956366], [-0.0, -0.0, 19.927277], [2.831, 2.831, 3.985455], [2.831, 2.831, 11.956366], [2.831, 2.831, 19.927277], [2.831029, 5.661954, 1.992728], [2.831029, 5.661954, 9.963639], [2.831029, 5.661954, 17.93455], [5.661971, 2.830954, 1.992728], [5.661971, 2.830954, 9.963639], [5.661971, 2.830954, 17.93455], [2.830971, 4.6e-05, 5.978183], [2.830971, 4.6e-05, 13.949094], [2.9e-05, 2.831046, 5.978183], [2.9e-05, 2.831046, 13.949094], [2.9e-05, 2.831046, 21.920005], [1.121975, 1.713027, 23.455407], [1.121975, 1.713027, 31.616397], [1.121975, 1.713027, 39.777387], [3.91233, 1.094057, 24.306084], [3.91233, 1.094057, 32.467074], [3.91233, 1.094057, 40.628064], [3.91233, 1.094057, 0.345831], [1.74967, 4.567943, 23.614422], [1.74967, 4.567943, 31.775412], [1.74967, 4.567943, 39.936402], [4.540025, 3.948973, 24.465099], [4.540025, 3.948973, 32.626089], [4.540025, 3.948973, 40.787079], [4.540025, 3.948973, 0.504846], [0.526668, 0.185939, 26.0005], [0.526668, 0.185939, 34.16149], [0.526668, 0.185939, 42.32248], [2.207736, 2.963433, 26.0005], [2.207736, 2.963433, 34.16149], [2.207736, 2.963433, 42.32248], [1.121975, 1.713027, 28.545594], [1.121975, 1.713027, 36.706584], [1.121975, 1.713027, 44.867574], [3.91233, 1.094057, 27.694917], [3.91233, 1.094057, 35.855907], [3.91233, 1.094057, 44.016897], [1.74967, 4.567943, 28.386579], [1.74967, 4.567943, 36.547569], [1.74967, 4.567943, 44.708559], [4.540025, 3.948973, 27.535902], [4.540025, 3.948973, 35.696892], [4.540025, 3.948973, 43.857882], [5.135332, 5.476061, 21.920005], [5.135332, 5.476061, 30.080995], [5.135332, 5.476061, 38.241985], [5.135332, 5.476061, 46.402975], [3.454264, 2.698567, 30.080995], [3.454264, 2.698567, 38.241985], [3.454264, 2.698567, 46.402975], [-0.0, -0.0, 23.960253], [-0.0, -0.0, 32.121243], [-0.0, -0.0, 40.282233], [2.831, 2.831, 23.960253], [2.831, 2.831, 32.121243], [2.831, 2.831, 40.282233], [2.831, 2.831, 0.0], [-0.0, -0.0, 28.040748], [-0.0, -0.0, 36.201738], [-0.0, -0.0, 44.362728], [2.831, 2.831, 28.040748], [2.831, 2.831, 36.201738], [2.831, 2.831, 44.362728], [2.870968, 5.439273, 26.0005], [2.870968, 5.439273, 34.16149], [2.870968, 5.439273, 42.32248], [5.602205, 2.646115, 26.0005], [5.602205, 2.646115, 34.16149], [5.602205, 2.646115, 42.32248], [2.791032, 0.222727, 21.920005], [2.791032, 0.222727, 30.080995], [2.791032, 0.222727, 38.241985], [2.791032, 0.222727, 46.402975], [0.059795, 3.015885, 30.080995], [0.059795, 3.015885, 38.241985], [0.059795, 3.015885, 46.402975]]}, "structure_after_relaxing_A": {"symbols": ["O", "O", "O", "O", "O", "O", "O", "O", "O", "O", "O", "O", "O", "O", "O", "O", "O", "O", "O", "O", "O", "O", "O", "O", "O", "O", "O", "O", "O", "O", "O", "O", "O", "Ta", "Ta", "Ta", "Ta", "Ta", "Ta", "Ta", "Ta", "Ta", "Ta", "Ta", "K", "K", "K", "K", "K", "K", "K", "K", "K", "K", "K", "O", "O", "O", "O", "O", "O", "O", "O", "O", "O", "O", "O", "O", "O", "O", "O", "O", "O", "O", "O", "O", "O", "O", "O", "O", "O", "O", "O", "O", "O", "O", "O", "O", "O", "O", "O", "O", "O", "O", "Sc", "Sc", "Sc", "Sc", "Sc", "Sc", "Sc", "Sc", "Sc", "Sc", "Sc", "Sc", "Sc", "La", "La", "La", "Bi", "Bi", "Bi", "La", "La", "La", "La", "Bi", "Bi", "Bi"], "cell": [[5.662, 0.0, 0.0], [0.0, 5.662, 0.0], [0.0, 0.0, 48.443223]], "positions": [[1.214031, 1.491736, 48.025868], [1.415452, 1.415552, 7.970774], [1.407812, 1.417334, 15.918328], [4.246452, 1.415448, 7.971047], [4.242672, 1.419093, 15.95531], [1.547439, 4.460467, 48.053942], [1.415548, 4.246552, 7.970774], [1.410228, 4.248162, 15.922369], [4.246548, 4.246448, 7.971047], [4.239125, 4.248188, 15.959373], [0.103476, 5.677275, 1.951608], [0.000187, 5.661962, 9.963639], [0.05281, 5.662421, 17.928821], [2.74767, 2.831129, 2.051169], [2.830813, 2.830962, 9.963639], [2.753727, 2.817574, 17.92581], [1.41077, 1.400401, 4.023363], [1.415452, 1.415552, 11.956503], [1.434696, 1.3795, 20.076051], [4.254678, 1.405642, 3.965271], [4.246452, 1.415448, 11.95623], [4.217962, 1.391471, 19.839031], [1.40374, 4.249661, 4.019977], [1.415548, 4.246552, 11.956503], [1.451918, 4.289718, 20.051968], [4.254474, 4.25269, 3.961862], [4.246548, 4.246448, 11.95623], [4.235616, 4.251087, 19.821136], [5.648959, -0.001932, 5.979532], [5.661813, 3.8e-05, 13.949094], [2.841249, 2.831477, 5.99622], [2.831187, 2.831038, 13.949094], [3.039764, 2.773188, 21.837525], [-0.043168, 0.023198, 0.028269], [0.0, 0.0, 7.970911], [0.004841, 0.006549, 15.937989], [2.831, 2.831, 7.970911], [2.826434, 2.836864, 15.935407], [0.031837, -0.01531, 4.023622], [0.0, 0.0, 11.956366], [-0.029922, 0.067759, 19.937679], [2.851474, 2.813414, 3.958657], [2.831, 2.831, 11.956366], [2.84747, 2.919878, 19.928725], [2.841002, 5.637316, 2.01819], [2.831029, 5.661954, 9.963639], [2.8207, 5.686044, 17.898837], [5.666725, 2.808535, 2.025382], [5.661971, 2.830954, 9.963639], [5.659739, 2.848464, 17.911599], [2.840919, -0.005428, 5.986606], [2.830971, 4.6e-05, 13.949094], [0.003899, 2.826282, 5.986802], [2.9e-05, 2.831046, 13.949094], [0.019696, 2.909489, 22.000089], [1.329509, 1.520479, 23.662383], [1.121975, 1.713027, 31.616397], [1.123675, 1.711498, 39.76765], [3.992078, 1.071148, 24.160083], [3.91233, 1.094057, 32.467074], [3.908134, 1.100158, 40.623671], [4.082683, 1.148029, -0.032433], [1.827144, 4.55715, 23.676409], [1.74967, 4.567943, 31.775412], [1.74199, 4.567415, 39.927134], [4.551487, 3.944263, 24.489503], [4.540025, 3.948973, 32.626089], [4.525254, 3.962413, 40.80504], [4.533355, 4.032137, 0.005352], [0.527728, 0.097779, 26.0378], [0.526668, 0.185939, 34.16149], [0.513389, 0.179479, 42.294204], [2.235161, 2.983356, 26.026686], [2.207736, 2.963433, 34.16149], [2.199526, 2.970256, 42.29817], [1.138493, 1.707885, 28.554853], [1.121975, 1.713027, 36.706584], [1.129038, 1.696052, 44.815636], [3.91909, 1.091785, 27.689246], [3.91233, 1.094057, 35.855907], [3.897015, 1.075058, 44.049852], [1.759173, 4.561922, 28.409811], [1.74967, 4.567943, 36.547569], [1.773699, 4.60594, 44.629239], [4.561614, 3.937649, 27.54996], [4.540025, 3.948973, 35.696892], [4.577495, 3.916599, 43.922878], [5.363539, 5.608311, 21.84965], [5.135891, 5.473135, 30.088851], [5.135332, 5.476061, 38.241985], [5.241733, 5.430672, 46.367128], [3.464052, 2.698223, 30.089048], [3.454264, 2.698567, 38.241985], [3.325611, 2.776591, 46.346571], [0.086999, -0.025352, 24.019596], [0.0, 0.0, 32.121243], [-0.0059, 0.005362, 40.267022], [2.811246, 2.804927, 24.000777], [2.831, 2.831, 32.121243], [2.827594, 2.833572, 40.269833], [2.82939, 2.865407, -0.001509], [0.011674, 0.003477, 28.053211], [0.0, 0.0, 36.201738], [0.027828, 0.03465, 44.303802], [2.845644, 2.835819, 28.055754], [2.831, 2.831, 36.201738], [2.765451, 2.82051, 44.334051], [2.891983, 5.463271, 25.97657], [2.870968, 5.439273, 34.16149], [2.866717, 5.443386, 42.315298], [5.623472, 2.692508, 26.004708], [5.602205, 2.646115, 34.16149], [5.594551, 2.664191, 42.331596], [2.818287, 0.199941, 22.089915], [2.795298, 0.224618, 30.085615], [2.791032, 0.222727, 38.241985], [2.759013, 0.215236, 46.344807], [0.06996, 3.02112, 30.079624], [0.059795, 3.015885, 38.241985], [-0.141848, 3.135477, 46.417645]]}}, "run_times": ["r²SCAN relaxation of a strained layer in the DFT code, 4 runs (20 atoms): 19 to 168 s each on 16 vCPUs (AMD EPYC, Intel Xeon).", "r²SCAN bands and permittivity of a strained layer in the DFT code, 2 runs (20 atoms): 122 to 227 s each on 16 vCPUs (AMD EPYC, Intel Xeon).", "r²SCAN, HSE06, dielectric-dependent hybrid and spin–orbit levels of a strained layer in the DFT code, 2 runs (20 atoms): 104 to 248 s each on 16 vCPUs (AMD EPYC, Intel Xeon).", "r²SCAN relaxation of the superlattice (120 atoms): 309 s on 16 vCPUs (Intel Xeon)."]}